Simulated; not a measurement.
{"formula": "SrCN2", "space_group": "R-3m", "property": "the band gap in LAK, TASK, mTASK or HLE17, semilocal stand-ins for a hybrid", "method": {"name": "a meta-GGA made for gaps, starting from the crystal as relaxed in r²SCAN", "program": "VASP 6.6.1", "settings": {"functional": "LAK"}, "run_in": "LAK", "in_general": "Each meta-GGA is self-consistent on the ground state's structure and magnetic order, without spin–orbit coupling. Against measured gaps, our mean signed errors for s–p semiconductors and for insulators over 4.5 eV were: TASK +0.1 and −0.5 eV, mTASK +0.4 and +0.5, LAK −0.2 and −2.4, HLE17 −0.3 and −1.7, and r²SCAN −0.6 and −2.5. All were low for oxides with empty d shells, and TASK averaged −0.7 in oxides and fluorides. VASP gives the levels, and our own scripts find the band edges. Any check in GPAW calls Libxc through a wrapper of our own for LAK and HLE17, and makes some of its PAW files afresh."}, "structure": {"cell": {"a": 3.973, "c": 15.095}, "sites": [["Sr", "3a", 0, 0, 0], ["C", "3b", 0, 0, 0.5], ["N", "6c", 0, 0, 0.4185]], "relaxed_in": "r²SCAN", "starting_structure": "a measured one from the Crystallography Open Database"}, "values": {"band_gap_in_LAK_in_eV": 3.22, "excess_of_the_least_direct_gap_over_the_band_gap_in_LAK_in_eV": 0.94}, "notes_on_the_results": {"notes": ["Band gap in LAK, by VASP, on the structure that r²SCAN gave: 3.22 eV, indirect, from the zone-boundary point k = (0, 0, 1.5) to Γ. The least direct gap is 4.16 eV, at a point near k = (0.02, 0, 0.67). Here k is in the reciprocal axes of the conventional cell.", "Band gap in r²SCAN itself, by our DFT code in the ground state: 3.55 eV, indirect, from the zone-boundary point k = (0, 0, 1.5) to Γ."]}, "run_times": {"this_calculation": ["VASP, LAK ground state and band-edge search (4 atoms, 196 k-points): 67 s on 16 vCPUs (AMD EPYC)."]}}